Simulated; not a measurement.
{"formula": "KMnP", "space_group": "P4/nmm", "property": "effective masses", "method": {"name": "r²SCAN+rVV10 without spin–orbit coupling or phonons, as the bare bands' conductivity masses, averaged over each edge's carriers at 300 K", "program": "The DFT code and BoltzTraP2 26.3.1", "known_error": "We have no test on magnets, whose masses depend strongly on the functional."}, "notes": ["A carrier's mass is the harmonic mean over directions.", "The distance to the next band is the least at one k-point, among the states within 0.1 eV of the edge.", "The moments are held in their order, which a real crystal may have lost at 300 K. Another order, even of nearly the same energy, can halve or double a heavy mass.", "Values are capped at 50 mₑ. A heavier mass is only rough, and the interpolation's noise can make it far too light.", "The remaining notes are on the crystal's structure and ground state.", "Without a U, the gap in r²SCAN+rVV10 of a compound with moments on an open d shell can be several times too narrow.", "r²SCAN+rVV10 can choose the wrong magnetic order, or give one to a crystal that really has none."], "caution": "Some of these results are doubtful; see the notes after them.", "structure": {"origin_choice": 2, "cell": {"a": 4.192, "c": 7.607}, "sites": [["K", "2c", 0.25, 0.25, 0.3561], ["Mn", "2a", 0.75, 0.25, 0], ["P", "2c", 0.25, 0.25, 0.8235]], "relaxed_in": "r²SCAN+rVV10", "starting_structure": "a calculated one from the Materials Project"}, "values": {"electron_mass_mₑ": 1.5, "electron_masses_by_direction_mₑ": {"in the ab plane": 1.6, "along c": 1.4}, "electron_density_of_states_mass_mₑ": 3.7, "effective_density_of_conduction_states_at_300_K_per_cm3": 1.8e+20, "distance_to_the_next_conduction_band_of_its_spin_eV": 0.0, "hole_mass_mₑ": 0.77, "hole_masses_by_direction_mₑ": {"in the ab plane": 0.51, "along c": "over 50"}, "hole_density_of_states_mass_mₑ": 2.8, "effective_density_of_valence_states_at_300_K_per_cm3": 1.2e+20, "distance_to_the_next_valence_band_of_its_spin_eV": 0.0}, "ground_state": {"method": "r²SCAN+rVV10", "program": "dft", "energy_above_hull_meV_per_atom": 0, "magnetic_order": "antiferromagnetic"}, "notes_on_the_results": {"notes": ["Two bands of one spin meet at the conduction bottom.", "Holes: 0.51 mₑ in the ab plane and 230 along c, with a harmonic mean of 0.77. Their density-of-states mass, with all bands and valleys, is 2.85 mₑ. Two bands of one spin meet at the edge.", "HSE06 puts a band edge in another valley, so the masses may differ from these.", "The gap of these bands, 1.20 eV, is well under HSE06's, 2.13, but HSE06 can overstate the gaps of such compounds, so either may be the nearer.", "The magnetic cell is twice as large as the crystal's primitive cell. That folds the bands, so the next band can be the same one, brought from another wavevector.", "The remaining notes are on the crystal's structure and ground state.", "The crystal's relaxation moved far from the starting structure.", "The crystal's strongest bonds, judged by their lengths, formed layers before its relaxation, and now form a three-dimensional network."]}, "run_times": {"this_property": ["r²SCAN+rVV10 single point with band energies, 6 runs (12 atoms, 128 k-points, spin-polarised): from 10 s (bands at 30 k-points) to 29 s (bands at 320 k-points) on 16 vCPUs (AMD EPYC), summing to 1.9 min.", "r²SCAN+rVV10 single point with band energies (12 atoms, 128 k-points, bands at 2 k-points, spin-polarised): 14 s on 4 vCPUs (AMD EPYC).", "BoltzTraP2, band interpolation and Boltzmann transport (12 atoms, 18 bands, 639 irreducible k-points): 17 s on 4 vCPUs (Intel Xeon).", "Together these used 32 vCPU-minutes."]}}